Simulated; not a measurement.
{"formula": "CaSiN2", "space_group": "P2_1/c", "property": "relaxed structure and formation energy", "method": {"name": "r²SCAN", "program": "dft", "known_error": "On compounds other than oxides and halides in our tests, it missed measured formation enthalpies by 0.06 eV per atom and volumes by 1.6% on average. Its competing phases and elements may have used any of our builds. Put on one zero, their energies agreed within 0.13 meV per atom in nine of ten, but about one magnetic run in fifty ended in another state."}, "notes": ["A learned potential took the relaxation's first steps, and DFT finished it. No distortion of lower symmetry was looked for, except any that an order of spins or orbitals brings, so the crystal may be unstable against one.", "The hull is built from a list of measured and predicted phases of these elements, in the same method. Most of those were relaxed by a learned potential and then loosely by DFT, which in a few left the potential's cell as it was.", "A label such as N1 counts that element's sites, in the structure's order.", "The formation energy is relative to fcc Ca, diamond Si and N₂ molecules.", "The gap in r²SCAN is typically 20 to 30% too narrow, by our tests."], "values": {"formation_energy_eV_per_atom": -1.424, "energy_above_hull_meV_per_atom": 25, "cohesive_energy_eV_per_atom": 5.51, "band_gap_eV": 4.23, "gap_is_direct": false, "least_direct_gap_eV": 4.44, "density_g_per_cm3": 3.18, "volume_Å3_per_atom": 12.56, "magnetic_order": "none", "dimensions_of_bonding": 3, "is_polar": false, "nearest_neighbours_Å": {"Si–N": 1.71, "Ca–N": 2.36}, "neighbours": {"Ca": "8 N (4 at 2.36 to 2.61 and 4 at 2.94 to 3.10 Å) and 2 Si at 2.92 and 3.06 Å [1 more N at 3.47 Å]", "Si": "4 N (2 at 1.71, 1 at 1.77 and 1 at 1.78 Å) and 1 Si at 2.38 Å [SiN₄ tetrahedron, angles 96 to 115°]", "N1": "2 Si at 1.77 and 1.78 Å (84° apart) and 4 Ca (3 at 2.41 to 2.61 and 1 at 3.06 Å)", "N2": "2 Si at 1.71 Å (129° apart) and 4 Ca (1 at 2.36 and 3 at 2.94 to 3.10 Å)"}, "shortest_distances_of_other_pairs_Å": {"Ca–Ca": 3.31}, "lowest_mixture_of_other_formulas": [{"formula": "Ca2Si5N8", "space_group": "Cc", "share_of_atoms": 0.536, "formation_energy_eV_per_atom": -1.41, "structure_is_from": "the Materials Project"}, {"formula": "Ca5Si2N6", "space_group": "C2/c", "share_of_atoms": 0.464, "formation_energy_eV_per_atom": -1.348, "structure_is_from": "the Materials Project"}], "energy_above_that_mixture_meV_per_atom": -43}, "measured": ["Measured on CaSiN2 (orthorhombic, Pbca): optical gap 4.16 eV (approximate value, diffuse reflection spectrum).", "Measured on CaSiN2 (orthorhombic, Pbca): optical gap 4.16 eV (powder, diffuse reflection spectrum).", "Measured on CaSiN2 (Pbca): volume 12.11 Å³/atom (150 K, diffraction)."], "structure": {"cell": {"a": 5.621, "b": 7.232, "c": 5.327, "beta": 111.81}, "sites": [["Ca", "4e", 0.1575, 0.092, 0.3224], ["Si", "4e", 0.3984, 0.6414, 0.4043], ["N", "4e", 0.2745, 0.0804, 0.9309], ["N", "4e", 0.3044, 0.6856, 0.0649]], "relaxed_in": "r²SCAN", "before_relaxation": {"source": "a calculated one from the Alexandria database", "space_group": "P2_1/c", "cell": {"a": 5.677, "b": 7.248, "c": 5.377, "beta": 111.54}, "sites": [["Ca", "4e", 0.1576, 0.0917, 0.3208], ["Si", "4e", 0.3969, 0.6417, 0.4048], ["N", "4e", 0.2765, 0.0821, 0.9337], ["N", "4e", 0.3007, 0.6856, 0.0659]]}}, "notes_on_the_results": {"notes": ["Through its 8 N, Ca shares faces with 3 Ca and 1 Si, edges with 4 Ca and 3 Si, and corners with 6 Ca and 7 Si. Through its 4 N, Si shares a face with 1 Ca, edges with 3 Ca and 1 Si, and corners with 7 Ca and 2 Si (Si–N–Si 129°).", "The crystal lies 25 meV per atom above another structure of this formula, one from our own calculations in space group P2_12_12_1. That structure has a formation energy of −1.449 eV per atom and 12.3 Å³ per atom, and is listed with 16 atoms in its primitive cell. On its own mesh of k-points, that structure's gap is 3.8 eV in r²SCAN.", "Another structure of this formula, a measured one (COD 4311197) in space group Pbca, lies 10 meV per atom below the crystal.", "No moments survive from a start with parallel spins.", "The band gap is indirect, from a point near k = (0.01, 0.44, −0.01) to a point near k = (0.36, 0, −0.24). The least direct gap lies at a point near k = (0.24, 0, 0.21). Here k is in the reciprocal axes of the conventional cell."]}, "run_times": {"relaxation_and_ground_state": ["The learned potential PET-MAD, first guess at the structure, which DFT may not use (16 atoms): 16 s on 4 vCPUs (AMD EPYC).", "r²SCAN single point (16 atoms, 48 k-points, spin-polarised): 13 s on 4 vCPUs (AMD EPYC).", "r²SCAN single point (16 atoms, 210 k-points): 8 s on 16 vCPUs (AMD EPYC).", "r²SCAN relaxation (16 atoms, 48 k-points, 6 steps): 6 s on 16 vCPUs (AMD EPYC).", "r²SCAN single point with band energies (16 atoms, 48 k-points, bands at 124 k-points): 11 s on 16 vCPUs (AMD EPYC).", "r²SCAN single point with band energies, 2 runs (16 atoms, 48 k-points): 11 s (bands at 34 k-points) and 15 s (bands at 40 k-points) on 4 vCPUs (AMD EPYC).", "Together these used 10 vCPU-minutes."]}}